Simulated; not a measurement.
{"formula": "La3Ni4Al4", "space_group": "I-43m", "property": "optical response and colour of a metal", "method": {"name": "r²SCAN", "program": "dft", "known_error": "In our tests on 21 metals, its reflectance near 633 nm missed the measured one by 4 percentage points in the median, but by 19 to 28 in copper, TiN and AuAl₂, and in an earlier test by 38 in VN."}, "notes": ["The spectrum is that of independent particles, without local fields or spin–orbit coupling. The free electrons' damping isn't calculated, but taken as 0.1 eV. The transitions between bands are smeared by 0.1 eV, and their lifetimes, which would smooth peaks and dips, are left out.", "A reflectance is a flat surface's at normal incidence, and the colour is that of its mirror reflection in daylight. They and ε are means over polarisations. The film is free-standing and has that mean ε, and the sunlight is AM1.5G. The sphere is far smaller than the wavelength, and a value for a range is a mean over photon energy.", "These are the figures of the magnetic order that is given, and can change much with that order. The plasma energy and colour can be far off if the moments are false. r²SCAN misplaces the f levels of La, so the transitions from or to them are unreliable.", "The lowest plasmon is taken as the first energy at which ε₁ rises through zero with an ε₂ under 2, or under 5 if that zero is sharp. The strongest peak of energy loss can lie far higher. Over 8 eV ε₁ often grazes zero, so the plasmon can be many eV wide, and another zero could have counted. Its energy hasn't been tested against measurement."], "caution": "The crystal's structure or ground state is in some doubt; see the notes after the results.", "structure": {"cell": {"a": 7.507}, "sites": [["La", "6b", 0, 0.5, 0.5], ["Ni", "8c", 0.1205, 0.1205, 0.1205], ["Al", "8c", 0.3036, 0.3036, 0.3036]], "relaxed_in": "r²SCAN", "starting_structure": "a calculated one from the Alexandria database"}, "values": {"unscreened_plasma_energy_of_free_electrons_eV": 2.45, "lowest_plasmon_eV": 13.0, "interband_onset_eV": null, "reflectance_percent": {"450 nm": 51, "550 nm": 53, "633 nm": 55, "650 nm": 55}, "permittivity_at_633_nm": {"ε1": 0.03, "ε2": 21}, "interband_ε2": {"0.5 eV": 51, "0.75 eV": 37, "1 eV": 26, "1.25 eV": 28, "1.5 eV": 32, "2 eV": 21, "3 eV": 14, "5 eV": 7.1}, "colour_CIELAB": {"L*": 78, "a*": 0, "b*": 2, "C*": 3}, "sunlight_absorbed_by_an_opaque_piece_percent": 44, "daylight_through_a_10_nm_film_percent": 23, "absorption_of_a_small_sphere_in_water_um2_per_um3": {"400 to 700 nm": 15, "700 to 1350 nm": 4.3}, "mean_interband_ε2_from_800_to_2500_nm": 33}, "ground_state": {"method": "r²SCAN", "program": "dft", "energy_above_hull_meV_per_atom": 72, "magnetic_order": "ferromagnetic"}, "notes_on_the_results": {"notes": ["The mean ε₁ first rises through zero at 0.39 eV, but with an ε₂ of 60 that is too damped to count as a plasmon. The lowest zero that is sharp, or has little loss, is the plasmon at 13.00 eV.", "The mean ε₂ of the transitions between bands is already over 1 at 0.3 eV, the lowest energy that is looked at, so no onset is given. A clear window, in which it stays under 1 just above the plasmon, is looked for only where the plasmon lies under 5 eV.", "The absorption of a small sphere of it in water has no strong, clear peak between 0.5 and 5 eV, but rises to 75 μm² per μm³ by 5 eV. The sphere's plasmon needs ε₁ near −3.5 and a small ε₂.", "The remaining notes are on the crystal's structure and ground state.", "DFT often gives a metal weak moments that the real one lacks, so this one's may not be real."]}, "run_times": {"this_property": ["r²SCAN single point with independent-particle optics (11 atoms, 8×8×8 k-mesh, 179 bands, k·p interpolation between the k-points, spin-polarised): 3.7 min on 4 vCPUs (Intel Xeon)."]}}